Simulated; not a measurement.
{"formula": "K2Ag2TeSe4", "space_group": "C2/m", "property": "optical response and colour of a metal", "method": {"name": "r²SCAN+rVV10", "program": "dft", "known_error": "In our tests on 21 metals, its reflectance near 633 nm missed the measured one by 4 percentage points in the median, but by 19 to 28 in copper, TiN and AuAl₂, and in an earlier test by 38 in VN."}, "notes": ["The spectrum is that of independent particles, without local fields or spin–orbit coupling. The free electrons' damping isn't calculated, but taken as 0.1 eV. The transitions between bands are smeared by 0.1 eV, and their lifetimes, which would smooth peaks and dips, are left out.", "A reflectance is a flat surface's at normal incidence, and the colour is that of its mirror reflection in daylight. They and ε are means over polarisations. The film is free-standing and has that mean ε, and the sunlight is AM1.5G. The sphere is far smaller than the wavelength, and a value for a range is a mean over photon energy. The dip is the lowest clear local minimum from 390 to 750 nm, and its place is only rough.", "r²SCAN+rVV10 puts the filled d bands of Ag too high, so any transitions from them begin too low, in a true metal by some tenths of an eV.", "The remaining notes are on the crystal's structure and ground state.", "r²SCAN+rVV10 puts Cu's and Ag's filled d levels too high, so such a compound's gap is typically 0.6 to 1.1 eV too narrow, and can close."], "structure": {"cell": {"a": 15.723, "b": 4.18, "c": 7.746, "beta": 111.7}, "sites": [["K", "4i", 0.1392, 0, 0.573], ["Ag", "4i", 0.3121, 0, 0.02], ["Te", "2a", 0, 0, 0], ["Se", "4i", 0.1918, 0, 0.2041], ["Se", "4i", 0.4895, 0, 0.2443]], "relaxed_in": "r²SCAN+rVV10", "starting_structure": "a calculated one from the Alexandria database"}, "values": {"unscreened_plasma_energy_of_free_electrons_eV": null, "polarisation_of_plasmon_and_onset": "none, as they are those of the mean ε", "lowest_plasmon_eV": null, "interband_onset_eV": 1.04, "reflectance_percent": {"450 nm": 46, "550 nm": 45, "633 nm": 42, "650 nm": 41}, "permittivity_at_633_nm": {"ε1": 17, "ε2": 10}, "dip_in_reflectance": {"wavelength_nm": 410, "reflectance_percent": 37}, "interband_ε2": {"0.5 eV": 0.34, "0.75 eV": 0.47, "1 eV": 0.78, "1.25 eV": 2.2, "1.5 eV": 3.0, "2 eV": 11, "3 eV": 9.9, "5 eV": 6.3}, "colour_CIELAB": {"L*": 72, "a*": -3, "b*": -1, "C*": 3}, "sunlight_absorbed_by_an_opaque_piece_percent": 62, "daylight_through_a_10_nm_film_percent": 27, "width_of_hyperbolic_range_eV": 0.0, "absorption_of_a_small_sphere_in_water_um2_per_um3": {"400 to 700 nm": 12, "700 to 1350 nm": 1.2}, "mean_interband_ε2_from_800_to_2500_nm": 1.4}, "ground_state": {"method": "r²SCAN+rVV10", "program": "dft", "energy_above_hull_meV_per_atom": 43, "magnetic_order": "none"}, "notes_on_the_results": {"notes": ["In this method it is a semimetal, whose few free carriers depend on how the Fermi level is smeared. Their plasma energy comes out about 0.8 eV (1.2 along b, 0.6 along c and 0.2 perpendicular to the bc plane), which is too rough to count as a value, and the plasmon gets none either.", "Up to 8 eV, the mean ε₂ of the transitions between bands has local peaks of 17 at 2.4 eV and 6.3 at 5.0 eV. It first reaches 1 at 1.04 eV.", "At 633 nm, depending on the polarisation, the reflectance runs from 36 to 45%, a contrast of 10 points by the unrounded values.", "Between 0.5 and 5 eV, a small sphere of it in water absorbs with its most prominent peak at 3.96 eV, where its cross-section for each volume is 70 μm² per μm³ and ε is −1.4 + 3.5i for the polarisation that absorbs most. The sphere's plasmon needs ε₁ near −3.5 and a small ε₂.", "From 6.39 eV to 7.92 eV, ε₁ is negative for one polarisation and positive for another, and that is the widest of several such stretches. But to count as hyperbolic it has to be larger in size than ε₂ in both, and no such range is 0.05 eV wide. Within that stretch it comes nearest at 7.26 eV, where ε is −0.73 + 4.0i nearly perpendicular to the bc plane and 0.68 + 3.7i at 4° from c.", "The remaining notes are on the crystal's structure and ground state.", "Spin–orbit coupling takes the ground state's density of states at the Fermi level from 0.10 to 0.12 per eV per atom."]}, "run_times": {"this_property": ["r²SCAN+rVV10 single point with independent-particle optics (9 atoms, 288 k-points, 135 bands, k·p interpolation between the k-points): 56 s on 16 vCPUs (Intel Xeon)."]}}